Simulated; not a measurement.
{"formula": "Sr6Bi2PN", "space_group": "P2_1/c", "property": "refractive index and optical absorption", "method": {"name": "r²SCAN with spin–orbit coupling, by independent particles, with the shift that would give HSE06's gap without the coupling, and without excitons, local fields or phonons", "program": "dft", "known_error": "In our tests it missed 15 measured gaps of compounds of Tl, Pb or Bi by 0.4 eV on average, mostly too low, and eight refractive indices were 4% too high."}, "notes": ["Each transition is smeared by 0.1 eV, which limits how well an onset is placed.", "The remaining notes are on the crystal's structure and ground state.", "Without spin–orbit coupling, the gap in r²SCAN+rVV10 of a compound of Pb, Bi or Po can be far wider than the real one, as it is in PbTe and Bi₂Te₃.", "With spin–orbit coupling a gap in r²SCAN+rVV10 is usually too narrow, so it needn't be nearer the real one than the gap without."], "caution": "Some of these results are doubtful; see the notes after them.", "structure": {"cell": {"a": 7.683, "b": 7.71, "c": 13.352, "beta": 125.06}, "sites": [["Sr", "4e", 0.2099, 0.0097, 0.2639], ["Sr", "4e", 0.2535, 0.6971, 0.0289], ["Sr", "4e", 0.3319, 0.2235, 0.0277], ["Bi", "4e", 0.2552, 0.0298, 0.7502], ["P", "2a", 0, 0, 0], ["N", "2d", 0.5, 0, 0.5]], "relaxed_in": "r²SCAN+rVV10", "starting_structure": "a calculated one from the Alexandria database"}, "values": {"refractive_index_at_long_wavelengths": 3.05, "electronic_permittivity": 9.31, "refractive_index_at_589_nm": 3.63, "refractive_index_at_589_nm_by_polarisation": {"along b": 3.63, "at 53° from a": 3.61, "at 18° from c": 3.64}, "birefringence_at_long_wavelengths": 0.038, "birefringence_at_589_nm": 0.026, "abbe_number": null, "onset_of_direct_absorption_at_1_per_μm_eV": 0.84, "onset_above_band_gap_eV": 0.0, "onset_of_direct_absorption_at_10_per_μm_eV": 1.89, "direct_absorption_at_589_nm_per_μm": 17, "efficiency_of_an_ideal_solar_cell_0.5_μm_thick_by_direct_absorption_percent": 25.2}, "ground_state": {"method": "r²SCAN+rVV10", "program": "dft", "energy_above_hull_meV_per_atom": 36, "magnetic_order": "none"}, "notes_on_the_results": {"notes": ["Every transition is moved up by 0.07 eV, which without the coupling would make the least direct gap 1.06 eV, as in HSE06. The coupling narrows r²SCAN's least direct gap by 0.21 eV, to 0.78 eV, which the shift makes 0.84 eV. It narrows r²SCAN's band gap by 0.21 eV, and the same change turns the 1.06 eV in HSE06 into 0.84 eV.", "Up to 8 eV, the mean ε₂, smoothed, has a peak of 13 at 3.1 eV.", "Light of 589 nm lies above the direct gap, so the index there is the real part of a complex one, which we haven't tested and which can change fast with the wavelength. The mean index rises by 0.1486 from 656 to 486 nm, for an Abbe number of 17.7, which doesn't count, since the crystal absorbs at or near those wavelengths.", "Sunlight (AM1.5G) offers 52.4 mA/cm² above the band gap of 0.84 eV, of which a film 500 nm thick on a mirror, with no reflection at its front, absorbs 49.2. With only the radiative loss of a perfect absorber with that gap, a film's efficiency would be 25.2%.", "Without the coupling, by the same functional and shift, absorption would reach 1 per μm at 1.06 eV, which is at its band gap of 1.06 eV; at 589 nm the absorption would be 10 per μm and the index 3.75; a film's efficiency would be 29.1%."]}, "run_times": {"this_property": ["r²SCAN single point (20 atoms, 18 k-points): 17 s on 4 vCPUs (AMD EPYC).", "r²SCAN single point (20 atoms, 75 k-points): 14 s on 16 vCPUs (AMD EPYC).", "r²SCAN single point with band energies, 2 runs (20 atoms, 36 k-points): 11 s (bands at 5 k-points) and 31 s (bands at 96 k-points) on 16 vCPUs (AMD EPYC).", "HSE06 single point with band energies (20 atoms, 24 k-points, bands at 3 k-points): 40 s on 32 vCPUs (AMD EPYC).", "r²SCAN+SOC single point with band energies (20 atoms, 24 k-points, with a search for the band edges over many further k-points): 39 s on 16 vCPUs (AMD EPYC).", "r²SCAN+SOC single point with independent-particle optics (20 atoms, 36 k-points, 288-point k-mesh for the optics, 344 empty bands): 74 min on 32 vCPUs (AMD EPYC).", "r²SCAN single point with independent-particle optics, 2 runs (20 atoms, 172 empty bands): 3.9 min (36 k-points, 288-point k-mesh for the optics) and 14 min (60 k-points) on 16 vCPUs (AMD EPYC).", "Together these used 45 vCPU-hours."]}}